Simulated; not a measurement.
{"material": "amorphous Ta₀.₈Ti₀.₂O₂.₀₆N₀.₂₃ on 4H-SiC", "family": "amorphous insulators on GaN and silicon carbide", "design": {"channel": "4H-SiC", "host": "Ta", "guest": "Ti", "share": 0.2, "nitrogen": 0.1}, "what": "one periodic stack of amorphous Ta₀.₈Ti₀.₂O₂.₀₆N₀.₂₃ and 4H-SiC(0001), with two interfaces", "formula": "Ta24Ti6C120H24N8O72Si120", "method": "Quenched from the melt with the learned potential PET-MAD, and partly relaxed in r²SCAN with the channel's inner planes held. The barriers use this stack's line-up, HSE06 edges for the channel, and dielectric-dependent PBE0 edges for the vibrating glass. The channel is two mirrored halves, whose backs are capped with hydrogen and face each other across a gap.", "check_against_measurements": {"summary": "Barriers for holes were compared with 18 photoemission values from three groups, mostly of simple oxides on GaN. A change of insulator within one group's values was 0.63 eV off, against 1.03 eV for predicting no change, but among the metal oxides alone it was hardly better than predicting no change. Barriers for electrons failed the same check (1.6 eV off, no better than no change), and oxynitrides, the interface's own dipole and the other properties are unchecked.", "properties": {"barrier for holes": {"bar": "missed, with an error in a change of 0.63 eV, where 0.5 was allowed and predicting no change gives 1.03", "least_change_taken_as_resolved": "0.65 eV"}}, "failed": {"barrier for electrons": "an error in a change of 1.63 eV, against a bar of 0.50 and 1.60 for predicting no change"}}, "known_limit": "Against 12 measured cases on GaN and SiC, ten of this method's conduction edges were within about 0.8 eV, as often high as low. MgO's was about 3 eV too low, and that of an oxide of Al and Ti 1.5 eV too high. So a change in the barrier for electrons between insulators was no better than predicting none.", "caveats": ["By our own rule, a cell is partly crystallised if its cations' strongest Bragg peak is over half a perfect crystal's. Glassy ones have 0.15 to 0.4 of it, and some lie between.", "The hybrid's gaps of these glasses can miss those of real films by about 2 eV either way. Silica's is 9.9 eV against a measured 8.9 (Afanas'ev and Stesmans, 2000), and MgO's barriers on GaN are 2.3 eV for holes and 0.1 for electrons, against a measured 1.2 and 2.8 (Supardan and colleagues, 2019)."], "quench_ps": 13.8, "partly_crystallised": false, "strongest_bragg_peak_of_the_cations": 0.255, "barriers_ev": {"electrons": -0.328, "holes": 1.934}, "r2scan_gap_at_one_k_point_ev": 1.825, "largest_force_left_ev_angstrom": 0.127, "structure_from_learned_potential": {"lattice_angstrom": [[9.228, 5.328, 0.0], [-9.228, 5.328, 0.0], [0.0, 0.0, 46.072]], "sites_fractional": [["Si", 0.001, 0.5045, 0.5941], ["Si", 0.1618, 0.8343, 0.5951], ["Si", 0.0004, 0.0021, 0.5947], ["Si", 0.1759, 0.3412, 0.5974], ["Si", 0.3264, 0.6707, 0.5957], ["Si", 0.3323, 0.1681, 0.5944], ["Si", 0.5024, 0.5077, 0.5941], ["Si", 0.6647, 0.8401, 0.5937], ["Si", 0.4991, 0.0109, 0.5967], ["Si", 0.6689, 0.3385, 0.5939], ["Si", 0.8314, 0.6716, 0.5949], ["Si", 0.8356, 0.1751, 0.5947], ["C", 0.1638, 0.6706, 0.5803], ["C", 0.3302, 0.0006, 0.5813], ["C", 0.1667, 0.1714, 0.582], ["C", 0.3351, 0.5067, 0.5816], ["C", 0.4967, 0.8397, 0.5827], ["C", 0.5007, 0.338, 0.5812], ["C", 0.6672, 0.6731, 0.5805], ["C", 0.8339, 0.0057, 0.5818], ["C", 0.6676, 0.1713, 0.5808], ["C", 0.8337, 0.5051, 0.5813], ["C", 0.9978, 0.8354, 0.5807], ["C", 0.0061, 0.3386, 0.582], ["Si", 0.1662, 0.6675, 0.54], ["Si", 0.3327, 0.9996, 0.5405], ["Si", 0.1666, 0.1678, 0.5407], ["Si", 0.3331, 0.5009, 0.5406], ["Si", 0.4989, 0.8345, 0.5409], ["Si", 0.5001, 0.334, 0.5402], ["Si", 0.6668, 0.6677, 0.5399], ["Si", 0.8335, 0.001, 0.5404], ["Si", 0.6665, 0.1671, 0.5402], ["Si", 0.8334, 0.501, 0.5402], ["Si", 0.9997, 0.8334, 0.5401], ["Si", 0.0018, 0.3342, 0.5407], ["C", 0.1667, 0.5, 0.5266], ["C", 0.3333, 0.8333, 0.5266], ["C", 0.1667, 1.0, 0.5266], ["C", 0.3333, 0.3333, 0.5266], ["C", 0.5, 0.6667, 0.5266], ["C", 0.5, 0.1667, 0.5266], ["C", 0.6667, 0.5, 0.5266], ["C", 0.8333, 0.8333, 0.5266], ["C", 0.6667, 1.0, 0.5266], ["C", 0.8333, 0.3333, 0.5266], ["C", 0.0, 0.6667, 0.5266], ["C", 0.0, 0.1667, 0.5266], ["Si", 0.1667, 0.5, 0.4855], ["Si", 0.3333, 0.8333, 0.4855], ["Si", 0.1667, 1.0, 0.4855], ["Si", 0.3333, 0.3333, 0.4855], ["Si", 0.5, 0.6667, 0.4855], ["Si", 0.5, 0.1667, 0.4855], ["Si", 0.6667, 0.5, 0.4855], ["Si", 0.8333, 0.8333, 0.4855], ["Si", 0.6667, 1.0, 0.4855], ["Si", 0.8333, 0.3333, 0.4855], ["Si", 0.0, 0.6667, 0.4855], ["Si", 0.0, 0.1667, 0.4855], ["C", 0.1667, 0.6667, 0.4718], ["C", 0.3333, 0.0, 0.4718], ["C", 0.1667, 0.1667, 0.4718], ["C", 0.3333, 0.5, 0.4718], ["C", 0.5, 0.8333, 0.4718], ["C", 0.5, 0.3333, 0.4718], ["C", 0.6667, 0.6667, 0.4718], ["C", 0.8333, 0.0, 0.4718], ["C", 0.6667, 0.1667, 0.4718], ["C", 0.8333, 0.5, 0.4718], ["C", 0.0, 0.8333, 0.4718], ["C", 0.0, 0.3333, 0.4718], ["Si", 0.1667, 0.6667, 0.4309], ["Si", 0.3333, 0.0, 0.4309], ["Si", 0.1667, 0.1667, 0.4309], ["Si", 0.3333, 0.5, 0.4309], ["Si", 0.5, 0.8333, 0.4309], ["Si", 0.5, 0.3333, 0.4309], ["Si", 0.6667, 0.6667, 0.4309], ["Si", 0.8333, 0.0, 0.4309], ["Si", 0.6667, 0.1667, 0.4309], ["Si", 0.8333, 0.5, 0.4309], ["Si", 0.0, 0.8333, 0.4309], ["Si", 0.0, 0.3333, 0.4309], ["C", 1.0, 0.5, 0.4173], ["C", 0.1667, 0.8333, 0.4173], ["C", 0.0, 0.0, 0.4173], ["C", 0.1667, 0.3333, 0.4173], ["C", 0.3333, 0.6667, 0.4173], ["C", 0.3333, 0.1667, 0.4173], ["C", 0.5, 0.5, 0.4173], ["C", 0.6667, 0.8333, 0.4173], ["C", 0.5, 1.0, 0.4173], ["C", 0.6667, 0.3333, 0.4173], ["C", 0.8333, 0.6667, 0.4173], ["C", 0.8333, 0.1667, 0.4173], ["Si", 1.0, 0.5, 0.3762], ["Si", 0.1667, 0.8333, 0.3762], ["Si", 0.0, 0.0, 0.3762], ["Si", 0.1667, 0.3333, 0.3762], ["Si", 0.3333, 0.6667, 0.3762], ["Si", 0.3333, 0.1667, 0.3762], ["Si", 0.5, 0.5, 0.3762], ["Si", 0.6667, 0.8333, 0.3762], ["Si", 0.5, 1.0, 0.3762], ["Si", 0.6667, 0.3333, 0.3762], ["Si", 0.8333, 0.6667, 0.3762], ["Si", 0.8333, 0.1667, 0.3762], ["C", 0.1667, 0.6667, 0.3625], ["C", 0.3333, 0.0, 0.3625], ["C", 0.1667, 0.1667, 0.3625], ["C", 0.3333, 0.5, 0.3625], ["C", 0.5, 0.8333, 0.3625], ["C", 0.5, 0.3333, 0.3625], ["C", 0.6667, 0.6667, 0.3625], ["C", 0.8333, 0.0, 0.3625], ["C", 0.6667, 0.1667, 0.3625], ["C", 0.8333, 0.5, 0.3625], ["C", 0.0, 0.8333, 0.3625], ["C", 0.0, 0.3333, 0.3625], ["H", 0.1667, 0.6667, 0.3393], ["H", 0.3333, 0.0, 0.3393], ["H", 0.1667, 0.1667, 0.3393], ["H", 0.3333, 0.5, 0.3393], ["H", 0.5, 0.8333, 0.3393], ["H", 0.5, 0.3333, 0.3393], ["H", 0.6667, 0.6667, 0.3393], ["H", 0.8333, 0.0, 0.3393], ["H", 0.6667, 0.1667, 0.3393], ["H", 0.8333, 0.5, 0.3393], ["H", 0.0, 0.8333, 0.3393], ["H", 0.0, 0.3333, 0.3393], ["Si", 0.0, 0.5035, 0.0003], ["Si", 0.1639, 0.8392, 0.999], ["Si", 0.9964, 0.0019, 0.0028], ["Si", 0.1671, 0.3396, 0.9989], ["Si", 0.3367, 0.6718, 0.9996], ["Si", 0.3282, 0.1682, 0.0], ["Si", 0.5004, 0.5029, 0.0011], ["Si", 0.6639, 0.8374, 0.9985], ["Si", 0.4978, 0.9992, 0.9985], ["Si", 0.6669, 0.3378, 1.0], ["Si", 0.8317, 0.6688, 0.001], ["Si", 0.8344, 0.1672, 0.9987], ["C", 0.1676, 0.6718, 0.012], ["C", 0.3328, 0.0025, 0.0127], ["C", 0.1647, 0.1708, 0.0141], ["C", 0.3341, 0.5044, 0.0141], ["C", 0.4997, 0.8367, 0.0137], ["C", 0.4981, 0.3337, 0.013], ["C", 0.6662, 0.6709, 0.0133], ["C", 0.8299, 0.0012, 0.0142], ["C", 0.6658, 0.1682, 0.0116], ["C", 0.8332, 0.5021, 0.0144], ["C", 0.9986, 0.8348, 0.0144], ["C", 0.9985, 0.3359, 0.0128], ["Si", 0.1671, 0.6678, 0.0541], ["Si", 0.3333, 0.0002, 0.0542], ["Si", 0.1666, 0.168, 0.0548], ["Si", 0.3334, 0.5009, 0.0547], ["Si", 0.5001, 0.8338, 0.0545], ["Si", 0.4995, 0.3331, 0.0545], ["Si", 0.6665, 0.6679, 0.0545], ["Si", 0.8322, 0.0001, 0.0548], ["Si", 0.6666, 0.1667, 0.0538], ["Si", 0.8333, 0.5001, 0.0549], ["Si", 0.9999, 0.8333, 0.055], ["Si", 0.9996, 0.3335, 0.0542], ["C", 0.1667, 0.5, 0.0682], ["C", 0.3333, 0.8333, 0.0682], ["C", 0.1667, 1.0, 0.0682], ["C", 0.3333, 0.3333, 0.0682], ["C", 0.5, 0.6667, 0.0682], ["C", 0.5, 0.1667, 0.0682], ["C", 0.6667, 0.5, 0.0682], ["C", 0.8333, 0.8333, 0.0682], ["C", 0.6667, 1.0, 0.0682], ["C", 0.8333, 0.3333, 0.0682], ["C", 0.0, 0.6667, 0.0682], ["C", 0.0, 0.1667, 0.0682], ["Si", 0.1667, 0.5, 0.1093], ["Si", 0.3333, 0.8333, 0.1093], ["Si", 0.1667, 1.0, 0.1093], ["Si", 0.3333, 0.3333, 0.1093], ["Si", 0.5, 0.6667, 0.1093], ["Si", 0.5, 0.1667, 0.1093], ["Si", 0.6667, 0.5, 0.1093], ["Si", 0.8333, 0.8333, 0.1093], ["Si", 0.6667, 1.0, 0.1093], ["Si", 0.8333, 0.3333, 0.1093], ["Si", 0.0, 0.6667, 0.1093], ["Si", 0.0, 0.1667, 0.1093], ["C", 0.1667, 0.6667, 0.123], ["C", 0.3333, 0.0, 0.123], ["C", 0.1667, 0.1667, 0.123], ["C", 0.3333, 0.5, 0.123], ["C", 0.5, 0.8333, 0.123], ["C", 0.5, 0.3333, 0.123], ["C", 0.6667, 0.6667, 0.123], ["C", 0.8333, 0.0, 0.123], ["C", 0.6667, 0.1667, 0.123], ["C", 0.8333, 0.5, 0.123], ["C", 0.0, 0.8333, 0.123], ["C", 0.0, 0.3333, 0.123], ["Si", 0.1667, 0.6667, 0.164], ["Si", 0.3333, 0.0, 0.164], ["Si", 0.1667, 0.1667, 0.164], ["Si", 0.3333, 0.5, 0.164], ["Si", 0.5, 0.8333, 0.164], ["Si", 0.5, 0.3333, 0.164], ["Si", 0.6667, 0.6667, 0.164], ["Si", 0.8333, 0.0, 0.164], ["Si", 0.6667, 0.1667, 0.164], ["Si", 0.8333, 0.5, 0.164], ["Si", 0.0, 0.8333, 0.164], ["Si", 0.0, 0.3333, 0.164], ["C", 1.0, 0.5, 0.1775], ["C", 0.1667, 0.8333, 0.1775], ["C", 0.0, 0.0, 0.1775], ["C", 0.1667, 0.3333, 0.1775], ["C", 0.3333, 0.6667, 0.1775], ["C", 0.3333, 0.1667, 0.1775], ["C", 0.5, 0.5, 0.1775], ["C", 0.6667, 0.8333, 0.1775], ["C", 0.5, 1.0, 0.1775], ["C", 0.6667, 0.3333, 0.1775], ["C", 0.8333, 0.6667, 0.1775], ["C", 0.8333, 0.1667, 0.1775], ["Si", 1.0, 0.5, 0.2186], ["Si", 0.1667, 0.8333, 0.2186], ["Si", 0.0, 0.0, 0.2186], ["Si", 0.1667, 0.3333, 0.2186], ["Si", 0.3333, 0.6667, 0.2186], ["Si", 0.3333, 0.1667, 0.2186], ["Si", 0.5, 0.5, 0.2186], ["Si", 0.6667, 0.8333, 0.2186], ["Si", 0.5, 1.0, 0.2186], ["Si", 0.6667, 0.3333, 0.2186], ["Si", 0.8333, 0.6667, 0.2186], ["Si", 0.8333, 0.1667, 0.2186], ["C", 0.1667, 0.6667, 0.2323], ["C", 0.3333, 0.0, 0.2323], ["C", 0.1667, 0.1667, 0.2323], ["C", 0.3333, 0.5, 0.2323], ["C", 0.5, 0.8333, 0.2323], ["C", 0.5, 0.3333, 0.2323], ["C", 0.6667, 0.6667, 0.2323], ["C", 0.8333, 0.0, 0.2323], ["C", 0.6667, 0.1667, 0.2323], ["C", 0.8333, 0.5, 0.2323], ["C", 0.0, 0.8333, 0.2323], ["C", 0.0, 0.3333, 0.2323], ["H", 0.1667, 0.6667, 0.2555], ["H", 0.3333, 0.0, 0.2555], ["H", 0.1667, 0.1667, 0.2555], ["H", 0.3333, 0.5, 0.2555], ["H", 0.5, 0.8333, 0.2555], ["H", 0.5, 0.3333, 0.2555], ["H", 0.6667, 0.6667, 0.2555], ["H", 0.8333, 0.0, 0.2555], ["H", 0.6667, 0.1667, 0.2555], ["H", 0.8333, 0.5, 0.2555], ["H", 0.0, 0.8333, 0.2555], ["H", 0.0, 0.3333, 0.2555], ["O", 0.8751, 0.6328, 0.9096], ["Ta", 0.4646, 0.8131, 0.8179], ["O", 0.6745, 0.3394, 0.6301], ["O", 0.618, 0.6389, 0.8886], ["N", 0.6626, 0.8543, 0.9611], ["O", 0.4538, 0.3366, 0.6715], ["O", 0.963, 0.0802, 0.7271], ["O", 0.2934, 0.663, 0.6301], ["O", 0.9908, 0.9966, 0.967], ["O", 0.3882, 0.2506, 0.8062], ["N", 0.5366, 0.0093, 0.7972], ["Ta", 0.3866, 0.5472, 0.8774], ["O", 0.8356, 0.2346, 0.8632], ["Ti", 0.1995, 0.2123, 0.7925], ["N", 0.5521, 0.0842, 0.904], ["N", 0.284, 0.7032, 0.7988], ["Ta", 0.7815, 0.653, 0.8757], ["O", 0.0521, 0.1642, 0.8585], ["O", 0.3988, 0.9241, 0.846], ["O", 0.8531, 0.7528, 0.7673], ["N", 0.1825, 0.3621, 0.9625], ["O", 0.1459, 0.3324, 0.8086], ["Ta", 0.5804, 0.4203, 0.832], ["O", 0.23, 0.0241, 0.8536], ["O", 0.558, 0.5388, 0.7398], ["O", 0.9725, 0.4652, 0.6806], ["O", 0.5908, 0.7698, 0.7955], ["Ta", 0.0612, 0.8739, 0.7736], ["O", 0.2209, 0.3078, 0.6966], ["O", 0.3553, 0.678, 0.9638], ["Ta", 0.8291, 0.3008, 0.6627], ["O", 0.1522, 0.8614, 0.9633], ["O", 0.0539, 0.0294, 0.7945], ["O", 0.6317, 0.28, 0.8123], ["O", 0.0002, 0.0177, 0.9154], ["O", 0.2111, 0.3573, 0.6329], ["O", 0.6471, 0.236, 0.6801], ["O", 0.6967, 0.9602, 0.9122], ["O", 0.993, 0.5139, 0.9639], ["O", 0.3173, 0.821, 0.6767], ["Ta", 0.6938, 0.253, 0.8826], ["O", 0.8175, 0.6772, 0.6307], ["N", 0.2734, 0.2596, 0.7542], ["O", 0.0423, 0.7263, 0.6791], ["O", 0.4212, 0.6713, 0.9131], ["Ta", 0.0807, 0.0273, 0.8767], ["O", 0.8611, 0.2129, 0.8074], ["O", 0.66, 0.8379, 0.6298], ["O", 0.1358, 0.9751, 0.7396], ["O", 0.2468, 0.562, 0.6827], ["Ta", 0.3415, 0.4256, 0.667], ["Ta", 0.6657, 0.7019, 0.6541], ["O", 0.4641, 0.7166, 0.8522], ["Ti", 0.5078, 0.2089, 0.6517], ["Ta", 0.6625, 0.7048, 0.7648], ["O", 0.6098, 0.9243, 0.6924], ["Ta", 0.1397, 0.6365, 0.6605], ["O", 0.4352, 0.4331, 0.8513], ["O", 0.2381, 0.0443, 0.9066], ["O", 0.0171, 0.49, 0.831], ["O", 0.706, 0.4376, 0.8681], ["Ta", 0.5117, 0.8755, 0.9309], ["O", 0.0039, 0.9866, 0.6296], ["O", 0.9969, 0.5037, 0.6296], ["Ta", 0.3472, 0.4993, 0.944], ["O", 0.3433, 0.1702, 0.6292], ["O", 0.7271, 0.6164, 0.8346], ["O", 0.7393, 0.1397, 0.7466], ["O", 0.3379, 0.4048, 0.9083], ["O", 0.843, 0.1538, 0.9631], ["N", 0.5058, 0.6272, 0.6807], ["O", 0.5046, 0.0479, 0.6312], ["O", 0.8317, 0.6574, 0.9655], ["O", 0.8025, 0.3607, 0.9142], ["Ta", 0.4225, 0.755, 0.6963], ["O", 0.5765, 0.2628, 0.7567], ["O", 0.5159, 0.5284, 0.6297], ["O", 0.4896, 0.9813, 0.9629], ["O", 0.2748, 0.9735, 0.7896], ["O", 0.9253, 0.8489, 0.8662], ["Ti", 0.3147, 0.832, 0.7662], ["O", 0.6801, 0.3611, 0.9643], ["Ta", 0.4295, 0.0823, 0.8184], ["Ti", 0.8277, 0.9986, 0.9421], ["O", 0.6948, 0.849, 0.7388], ["O", 0.5745, 0.5045, 0.7925], ["O", 0.833, 0.8163, 0.6776], ["O", 0.8388, 0.1941, 0.6298], ["O", 0.8585, 0.1757, 0.6869], ["Ta", 0.0519, 0.601, 0.796], ["O", 0.8816, 0.437, 0.7777], ["O", 0.3009, 0.1535, 0.9644], ["O", 0.0109, 0.7343, 0.8101], ["O", 0.1383, 0.8177, 0.6307], ["N", 0.1225, 0.7275, 0.7596], ["Ta", 0.8403, 0.5084, 0.943], ["O", 0.5045, 0.1964, 0.8573], ["O", 0.3955, 0.7789, 0.7358], ["O", 0.1916, 0.4558, 0.8647], ["Ta", 0.3684, 0.994, 0.8851], ["Ti", 0.1472, 0.1369, 0.7186], ["Ta", 0.023, 0.3203, 0.8405], ["O", 0.1378, 0.0302, 0.6845], ["Ta", 0.74, 0.2364, 0.7827], ["O", 0.3241, 0.8374, 0.9083], ["Ti", 0.1509, 0.012, 0.9446], ["Ta", 0.0226, 0.875, 0.6612], ["O", 0.5001, 0.5033, 0.9653], ["Ta", 0.48, 0.3614, 0.7618], ["Ta", 0.7724, 0.0394, 0.7177]]}, "structure_after_r2scan": {"lattice_angstrom": [[9.228, 5.328, 0.0], [-9.228, 5.328, 0.0], [0.0, 0.0, 46.072]], "sites_fractional": [["Si", 0.0011, 0.5013, 0.5941], ["Si", 0.1629, 0.8319, 0.5946], ["Si", 0.0011, 0.9989, 0.595], ["Si", 0.1757, 0.3369, 0.5973], ["Si", 0.3263, 0.6669, 0.5959], ["Si", 0.3336, 0.1661, 0.5943], ["Si", 0.502, 0.5028, 0.594], ["Si", 0.6643, 0.8357, 0.5941], ["Si", 0.4992, 0.0063, 0.5963], ["Si", 0.6675, 0.3348, 0.5936], ["Si", 0.8321, 0.6683, 0.5945], ["Si", 0.8353, 0.1706, 0.5945], ["C", 0.1644, 0.6677, 0.5804], ["C", 0.331, 0.9985, 0.5812], ["C", 0.1668, 0.1679, 0.582], ["C", 0.3352, 0.5036, 0.5818], ["C", 0.4969, 0.8358, 0.5829], ["C", 0.5005, 0.3352, 0.5808], ["C", 0.667, 0.6697, 0.5808], ["C", 0.8338, 0.0017, 0.5822], ["C", 0.6677, 0.1682, 0.5809], ["C", 0.8336, 0.502, 0.5814], ["C", 0.9982, 0.8328, 0.5806], ["C", 0.0055, 0.3352, 0.5822], ["Si", 0.1663, 0.6669, 0.54], ["Si", 0.3328, 0.9993, 0.5404], ["Si", 0.1665, 0.1671, 0.5407], ["Si", 0.3332, 0.5004, 0.5406], ["Si", 0.4988, 0.8338, 0.5409], ["Si", 0.5, 0.3336, 0.5401], ["Si", 0.6667, 0.6671, 0.54], ["Si", 0.8335, 0.0003, 0.5405], ["Si", 0.6665, 0.1665, 0.5402], ["Si", 0.8335, 0.5005, 0.5402], ["Si", 0.9997, 0.8329, 0.54], ["Si", 0.0019, 0.3337, 0.5407], ["C", 0.1667, 0.5, 0.5266], ["C", 0.3333, 0.8333, 0.5266], ["C", 0.1667, 1.0, 0.5266], ["C", 0.3333, 0.3333, 0.5266], ["C", 0.5, 0.6667, 0.5266], ["C", 0.5, 0.1667, 0.5266], ["C", 0.6667, 0.5, 0.5266], ["C", 0.8333, 0.8333, 0.5266], ["C", 0.6667, 1.0, 0.5266], ["C", 0.8333, 0.3333, 0.5266], ["C", 0.0, 0.6667, 0.5266], ["C", 0.0, 0.1667, 0.5266], ["Si", 0.1667, 0.5, 0.4855], ["Si", 0.3333, 0.8333, 0.4855], ["Si", 0.1667, 1.0, 0.4855], ["Si", 0.3333, 0.3333, 0.4855], ["Si", 0.5, 0.6667, 0.4855], ["Si", 0.5, 0.1667, 0.4855], ["Si", 0.6667, 0.5, 0.4855], ["Si", 0.8333, 0.8333, 0.4855], ["Si", 0.6667, 1.0, 0.4855], ["Si", 0.8333, 0.3333, 0.4855], ["Si", 0.0, 0.6667, 0.4855], ["Si", 0.0, 0.1667, 0.4855], ["C", 0.1667, 0.6667, 0.4718], ["C", 0.3333, 0.0, 0.4718], ["C", 0.1667, 0.1667, 0.4718], ["C", 0.3333, 0.5, 0.4718], ["C", 0.5, 0.8333, 0.4718], ["C", 0.5, 0.3333, 0.4718], ["C", 0.6667, 0.6667, 0.4718], ["C", 0.8333, 0.0, 0.4718], ["C", 0.6667, 0.1667, 0.4718], ["C", 0.8333, 0.5, 0.4718], ["C", 0.0, 0.8333, 0.4718], ["C", 0.0, 0.3333, 0.4718], ["Si", 0.1667, 0.6667, 0.4309], ["Si", 0.3333, 0.0, 0.4309], ["Si", 0.1667, 0.1667, 0.4309], ["Si", 0.3333, 0.5, 0.4309], ["Si", 0.5, 0.8333, 0.4309], ["Si", 0.5, 0.3333, 0.4309], ["Si", 0.6667, 0.6667, 0.4309], ["Si", 0.8333, 0.0, 0.4309], ["Si", 0.6667, 0.1667, 0.4309], ["Si", 0.8333, 0.5, 0.4309], ["Si", 0.0, 0.8333, 0.4309], ["Si", 0.0, 0.3333, 0.4309], ["C", 1.0, 0.5, 0.4173], ["C", 0.1667, 0.8333, 0.4173], ["C", 0.0, 0.0, 0.4173], ["C", 0.1667, 0.3333, 0.4173], ["C", 0.3333, 0.6667, 0.4173], ["C", 0.3333, 0.1667, 0.4173], ["C", 0.5, 0.5, 0.4173], ["C", 0.6667, 0.8333, 0.4173], ["C", 0.5, 1.0, 0.4173], ["C", 0.6667, 0.3333, 0.4173], ["C", 0.8333, 0.6667, 0.4173], ["C", 0.8333, 0.1667, 0.4173], ["Si", 1.0, 0.5, 0.3762], ["Si", 0.1667, 0.8333, 0.3762], ["Si", 0.0, 0.0, 0.3762], ["Si", 0.1667, 0.3333, 0.3762], ["Si", 0.3333, 0.6667, 0.3762], ["Si", 0.3333, 0.1667, 0.3762], ["Si", 0.5, 0.5, 0.3762], ["Si", 0.6667, 0.8333, 0.3762], ["Si", 0.5, 1.0, 0.3762], ["Si", 0.6667, 0.3333, 0.3762], ["Si", 0.8333, 0.6667, 0.3762], ["Si", 0.8333, 0.1667, 0.3762], ["C", 0.1667, 0.6667, 0.3625], ["C", 0.3333, 0.0, 0.3625], ["C", 0.1667, 0.1667, 0.3625], ["C", 0.3333, 0.5, 0.3625], ["C", 0.5, 0.8333, 0.3625], ["C", 0.5, 0.3333, 0.3625], ["C", 0.6667, 0.6667, 0.3625], ["C", 0.8333, 0.0, 0.3625], ["C", 0.6667, 0.1667, 0.3625], ["C", 0.8333, 0.5, 0.3625], ["C", 0.0, 0.8333, 0.3625], ["C", 0.0, 0.3333, 0.3625], ["H", 0.1667, 0.6667, 0.3393], ["H", 0.3333, 0.0, 0.3393], ["H", 0.1667, 0.1667, 0.3393], ["H", 0.3333, 0.5, 0.3393], ["H", 0.5, 0.8333, 0.3393], ["H", 0.5, 0.3333, 0.3393], ["H", 0.6667, 0.6667, 0.3393], ["H", 0.8333, 0.0, 0.3393], ["H", 0.6667, 0.1667, 0.3393], ["H", 0.8333, 0.5, 0.3393], ["H", 0.0, 0.8333, 0.3393], ["H", 0.0, 0.3333, 0.3393], ["Si", 0.0001, 0.4977, 0.0006], ["Si", 0.1645, 0.8343, 0.9993], ["Si", 0.9978, 0.9976, 0.0028], ["Si", 0.1672, 0.3345, 0.9991], ["Si", 0.3376, 0.667, 0.9993], ["Si", 0.3284, 0.1634, 0.0], ["Si", 0.5006, 0.4981, 0.0015], ["Si", 0.665, 0.8323, 0.9991], ["Si", 0.498, 0.9935, 0.9981], ["Si", 0.6658, 0.332, 0.0002], ["Si", 0.8325, 0.663, 0.0004], ["Si", 0.835, 0.1624, 0.9986], ["C", 0.1681, 0.6671, 0.0118], ["C", 0.3338, 0.9984, 0.0126], ["C", 0.1653, 0.1665, 0.0141], ["C", 0.3344, 0.5004, 0.0142], ["C", 0.4999, 0.8322, 0.0137], ["C", 0.4979, 0.3293, 0.0133], ["C", 0.6674, 0.6662, 0.0132], ["C", 0.8312, 0.9974, 0.0143], ["C", 0.6658, 0.1632, 0.0115], ["C", 0.8333, 0.4975, 0.0144], ["C", 0.9985, 0.83, 0.0142], ["C", 0.9988, 0.3312, 0.013], ["Si", 0.1673, 0.6671, 0.0541], ["Si", 0.3336, 0.9996, 0.0541], ["Si", 0.1666, 0.1673, 0.0548], ["Si", 0.3334, 0.5004, 0.0547], ["Si", 0.5001, 0.8331, 0.0544], ["Si", 0.4992, 0.3321, 0.0546], ["Si", 0.6669, 0.6672, 0.0545], ["Si", 0.8324, 0.9995, 0.0548], ["Si", 0.6664, 0.1656, 0.0538], ["Si", 0.8333, 0.4994, 0.0549], ["Si", 0.9996, 0.8322, 0.0549], ["Si", 0.9994, 0.3325, 0.0543], ["C", 0.1667, 0.5, 0.0682], ["C", 0.3333, 0.8333, 0.0682], ["C", 0.1667, 1.0, 0.0682], ["C", 0.3333, 0.3333, 0.0682], ["C", 0.5, 0.6667, 0.0682], ["C", 0.5, 0.1667, 0.0682], ["C", 0.6667, 0.5, 0.0682], ["C", 0.8333, 0.8333, 0.0682], ["C", 0.6667, 1.0, 0.0682], ["C", 0.8333, 0.3333, 0.0682], ["C", 0.0, 0.6667, 0.0682], ["C", 0.0, 0.1667, 0.0682], ["Si", 0.1667, 0.5, 0.1093], ["Si", 0.3333, 0.8333, 0.1093], ["Si", 0.1667, 1.0, 0.1093], ["Si", 0.3333, 0.3333, 0.1093], ["Si", 0.5, 0.6667, 0.1093], ["Si", 0.5, 0.1667, 0.1093], ["Si", 0.6667, 0.5, 0.1093], ["Si", 0.8333, 0.8333, 0.1093], ["Si", 0.6667, 1.0, 0.1093], ["Si", 0.8333, 0.3333, 0.1093], ["Si", 0.0, 0.6667, 0.1093], ["Si", 0.0, 0.1667, 0.1093], ["C", 0.1667, 0.6667, 0.123], ["C", 0.3333, 0.0, 0.123], ["C", 0.1667, 0.1667, 0.123], ["C", 0.3333, 0.5, 0.123], ["C", 0.5, 0.8333, 0.123], ["C", 0.5, 0.3333, 0.123], ["C", 0.6667, 0.6667, 0.123], ["C", 0.8333, 0.0, 0.123], ["C", 0.6667, 0.1667, 0.123], ["C", 0.8333, 0.5, 0.123], ["C", 0.0, 0.8333, 0.123], ["C", 0.0, 0.3333, 0.123], ["Si", 0.1667, 0.6667, 0.164], ["Si", 0.3333, 0.0, 0.164], ["Si", 0.1667, 0.1667, 0.164], ["Si", 0.3333, 0.5, 0.164], ["Si", 0.5, 0.8333, 0.164], ["Si", 0.5, 0.3333, 0.164], ["Si", 0.6667, 0.6667, 0.164], ["Si", 0.8333, 0.0, 0.164], ["Si", 0.6667, 0.1667, 0.164], ["Si", 0.8333, 0.5, 0.164], ["Si", 0.0, 0.8333, 0.164], ["Si", 0.0, 0.3333, 0.164], ["C", 1.0, 0.5, 0.1775], ["C", 0.1667, 0.8333, 0.1775], ["C", 0.0, 0.0, 0.1775], ["C", 0.1667, 0.3333, 0.1775], ["C", 0.3333, 0.6667, 0.1775], ["C", 0.3333, 0.1667, 0.1775], ["C", 0.5, 0.5, 0.1775], ["C", 0.6667, 0.8333, 0.1775], ["C", 0.5, 1.0, 0.1775], ["C", 0.6667, 0.3333, 0.1775], ["C", 0.8333, 0.6667, 0.1775], ["C", 0.8333, 0.1667, 0.1775], ["Si", 1.0, 0.5, 0.2186], ["Si", 0.1667, 0.8333, 0.2186], ["Si", 0.0, 0.0, 0.2186], ["Si", 0.1667, 0.3333, 0.2186], ["Si", 0.3333, 0.6667, 0.2186], ["Si", 0.3333, 0.1667, 0.2186], ["Si", 0.5, 0.5, 0.2186], ["Si", 0.6667, 0.8333, 0.2186], ["Si", 0.5, 1.0, 0.2186], ["Si", 0.6667, 0.3333, 0.2186], ["Si", 0.8333, 0.6667, 0.2186], ["Si", 0.8333, 0.1667, 0.2186], ["C", 0.1667, 0.6667, 0.2323], ["C", 0.3333, 0.0, 0.2323], ["C", 0.1667, 0.1667, 0.2323], ["C", 0.3333, 0.5, 0.2323], ["C", 0.5, 0.8333, 0.2323], ["C", 0.5, 0.3333, 0.2323], ["C", 0.6667, 0.6667, 0.2323], ["C", 0.8333, 0.0, 0.2323], ["C", 0.6667, 0.1667, 0.2323], ["C", 0.8333, 0.5, 0.2323], ["C", 0.0, 0.8333, 0.2323], ["C", 0.0, 0.3333, 0.2323], ["H", 0.1667, 0.6667, 0.2555], ["H", 0.3333, 0.0, 0.2555], ["H", 0.1667, 0.1667, 0.2555], ["H", 0.3333, 0.5, 0.2555], ["H", 0.5, 0.8333, 0.2555], ["H", 0.5, 0.3333, 0.2555], ["H", 0.6667, 0.6667, 0.2555], ["H", 0.8333, 0.0, 0.2555], ["H", 0.6667, 0.1667, 0.2555], ["H", 0.8333, 0.5, 0.2555], ["H", 0.0, 0.8333, 0.2555], ["H", 0.0, 0.3333, 0.2555], ["O", 0.8837, 0.6011, 0.9081], ["Ta", 0.4734, 0.7718, 0.8176], ["O", 0.6678, 0.3332, 0.6296], ["O", 0.6229, 0.6001, 0.8891], ["N", 0.6652, 0.8453, 0.9616], ["O", 0.4587, 0.3201, 0.6735], ["O", 0.9738, 0.0448, 0.7255], ["O", 0.2944, 0.6568, 0.6306], ["O", 0.9942, 0.9907, 0.9671], ["O", 0.3975, 0.2112, 0.8055], ["N", 0.5498, 0.9681, 0.7975], ["Ta", 0.3956, 0.5143, 0.8779], ["O", 0.8497, 0.2099, 0.8658], ["Ti", 0.2106, 0.1789, 0.7925], ["N", 0.5471, 0.0471, 0.9036], ["N", 0.2903, 0.6636, 0.7987], ["Ta", 0.7858, 0.6185, 0.8747], ["O", 0.0608, 0.1331, 0.8581], ["O", 0.4021, 0.8851, 0.8451], ["O", 0.8629, 0.7184, 0.7679], ["N", 0.1824, 0.3549, 0.9628], ["O", 0.153, 0.2979, 0.8084], ["Ta", 0.5836, 0.3767, 0.8321], ["O", 0.2275, 0.9819, 0.8541], ["O", 0.5747, 0.4963, 0.739], ["O", 0.9784, 0.443, 0.6813], ["O", 0.5894, 0.7195, 0.7943], ["Ta", 0.0714, 0.8402, 0.7726], ["O", 0.2217, 0.282, 0.6965], ["O", 0.3586, 0.6697, 0.9632], ["Ta", 0.8336, 0.2748, 0.6648], ["O", 0.1538, 0.8527, 0.9635], ["O", 0.0681, 0.9952, 0.7946], ["O", 0.6432, 0.2408, 0.8122], ["O", 0.0052, 0.9962, 0.9155], ["O", 0.2105, 0.3474, 0.6329], ["O", 0.6522, 0.219, 0.6798], ["O", 0.7038, 0.9444, 0.9125], ["O", 0.9923, 0.4995, 0.9642], ["O", 0.3101, 0.7964, 0.6798], ["Ta", 0.7009, 0.2213, 0.884], ["O", 0.8223, 0.6754, 0.6308], ["N", 0.2853, 0.2252, 0.7543], ["O", 0.0308, 0.7018, 0.6771], ["O", 0.4291, 0.652, 0.912], ["Ta", 0.0821, 0.9939, 0.8771], ["O", 0.8692, 0.175, 0.8091], ["O", 0.657, 0.8276, 0.6305], ["O", 0.1432, 0.9408, 0.7391], ["O", 0.2492, 0.5392, 0.6822], ["Ta", 0.3439, 0.4049, 0.6666], ["Ta", 0.6676, 0.6926, 0.654], ["O", 0.4796, 0.6845, 0.8523], ["Ti", 0.5106, 0.198, 0.6512], ["Ta", 0.671, 0.6644, 0.7636], ["O", 0.6123, 0.8945, 0.6924], ["Ta", 0.1396, 0.6182, 0.6609], ["O", 0.4422, 0.3959, 0.8518], ["O", 0.2408, 0.0171, 0.9067], ["O", 0.0236, 0.4563, 0.8312], ["O", 0.7084, 0.3983, 0.8683], ["Ta", 0.5144, 0.8602, 0.931], ["O", 0.0059, 0.9818, 0.63], ["O", 0.0003, 0.4997, 0.6296], ["Ta", 0.348, 0.4878, 0.9442], ["O", 0.3492, 0.1715, 0.6292], ["O", 0.7323, 0.5742, 0.8342], ["O", 0.7562, 0.0977, 0.7475], ["O", 0.345, 0.3832, 0.9099], ["O", 0.8444, 0.1452, 0.9632], ["N", 0.5071, 0.6045, 0.6808], ["O", 0.5026, 0.0373, 0.6312], ["O", 0.8342, 0.645, 0.9648], ["O", 0.7923, 0.3265, 0.9165], ["Ta", 0.4216, 0.7278, 0.6964], ["O", 0.5855, 0.2159, 0.7572], ["O", 0.5167, 0.5166, 0.63], ["O", 0.4903, 0.9685, 0.9624], ["O", 0.2873, 0.936, 0.7885], ["O", 0.9234, 0.8169, 0.8666], ["Ti", 0.3208, 0.7919, 0.7662], ["O", 0.675, 0.3497, 0.9646], ["Ta", 0.4426, 0.0437, 0.8174], ["Ti", 0.8311, 0.9885, 0.9427], ["O", 0.7027, 0.8083, 0.7379], ["O", 0.584, 0.4602, 0.792], ["O", 0.8347, 0.8127, 0.6776], ["O", 0.8378, 0.1815, 0.6299], ["O", 0.8627, 0.1479, 0.6881], ["Ta", 0.0641, 0.566, 0.7958], ["O", 0.8949, 0.3961, 0.7771], ["O", 0.3023, 0.1476, 0.9643], ["O", 0.0256, 0.7005, 0.8099], ["O", 0.1426, 0.8167, 0.6303], ["N", 0.1299, 0.69, 0.759], ["Ta", 0.8393, 0.4907, 0.9434], ["O", 0.5088, 0.1583, 0.8563], ["O", 0.4044, 0.7392, 0.7366], ["O", 0.2026, 0.425, 0.8643], ["Ta", 0.3635, 0.9576, 0.8841], ["Ti", 0.1597, 0.1107, 0.7171], ["Ta", 0.0304, 0.2867, 0.8405], ["O", 0.1497, 0.0066, 0.6836], ["Ta", 0.7535, 0.1991, 0.7825], ["O", 0.3184, 0.8065, 0.9087], ["Ti", 0.1549, 0.0024, 0.9445], ["Ta", 0.022, 0.8587, 0.6595], ["O", 0.5011, 0.497, 0.9657], ["Ta", 0.493, 0.3201, 0.7612], ["Ta", 0.7818, 0.9996, 0.7168]]}, "definitions": "The barrier for holes is the channel's valence edge less the insulator's, and that for electrons is the insulator's conduction edge less the channel's. By our own rule, the glass's valence edge passes over one filled level for every 20 anions, which in oxides usually puts it 0.2 to 0.7 eV under the highest, and with nitrogen can put it further. Its conduction edge passes over up to as many empty levels that are spread over fewer than ten atoms.", "run_times": ["r²SCAN and HSE06 on the channel's crystal (8 atoms): 8 s on 16 vCPUs (Intel Xeon).", "melt, quench and vibrations of the glass with PET-MAD, 6 runs (99 atoms): 1,449 to 2,530 s each on 4 vCPUs (AMD EPYC, Intel Xeon).", "r²SCAN relaxation of the glass in the DFT code, 6 runs (99 atoms): 272 to 1,160 s each on 16 vCPUs (AMD EPYC, Intel Xeon).", "levels of the glass in the DFT code, once with HSE06 and twice with dielectric-dependent PBE0, 6 runs (99 atoms): 320 to 517 s each on 16 vCPUs (AMD EPYC, Intel Xeon).", "melt and quench of the insulator on the channel with PET-MAD, 10 runs (278 atoms): 776 to 1,939 s each on 16 vCPUs (AMD EPYC, Intel Xeon).", "r²SCAN relaxation of the stack in the DFT code, 10 runs (374 atoms): 213 to 686 s each on 16 vCPUs (AMD EPYC, Intel Xeon)."]}